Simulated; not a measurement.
{"formula": "Mg3TeO6", "space_group": "R-3", "property": "point defect", "of": {"defect": "Te vacancy", "site": ["Te", "3b", 0, 0, 0.5]}, "method": {"name": "r²SCAN supercell at one k-point, searched from several starting structures in PBEsol, corrected for its size, and set against HSE06's band edges", "program": "VASP 6.6.1, with our DFT code for the band edges and the permittivity, and pydefect 0.10.1 for the correction", "known_error": "This sort of defect wasn't checked systematically, but donors' levels deeper than 0.1 eV were 0.4 eV from measured ones on average, and anion vacancies' 0.6 eV; formation energies were 0.5 eV off for Schottky and Frenkel pairs, nearly all in halides, and a like calculation of neutral oxygen vacancies was 0.8 eV off."}, "notes": ["O₂ is taken as no richer than at 1000 K and 1 bar, and all else is at 0 K.", "The remaining notes are on the crystal's structure and ground state.", "The gap in r²SCAN is typically 20 to 30% too narrow, by our tests."], "caution": "The crystal's structure or ground state is in some doubt; see the notes after the results.", "values": {"host_band_gap_eV": 5.1, "stable_charges": null, "transition_levels": [{"charges": "+4/+3", "above_valence_band_eV": 0.05, "below_conduction_band_eV": 5.05}, {"charges": "+3/+2", "above_valence_band_eV": 1.37, "below_conduction_band_eV": 3.73}, {"charges": "+2/+1", "above_valence_band_eV": 2.15, "below_conduction_band_eV": 2.95}, {"charges": "+1/0", "above_valence_band_eV": null, "below_conduction_band_eV": null}, {"charges": "0/-1", "above_valence_band_eV": null, "below_conduction_band_eV": null}, {"charges": "-1/-2", "above_valence_band_eV": null, "below_conduction_band_eV": null}, {"charges": "-2/-3", "above_valence_band_eV": null, "below_conduction_band_eV": null}, {"charges": "-3/-4", "above_valence_band_eV": 4.29, "below_conduction_band_eV": 0.81}, {"charges": "-4/-5", "above_valence_band_eV": 4.75, "below_conduction_band_eV": 0.35}], "formation_energy_with_fermi_level_at_valence_band_top_eV": {"+4": 4.15, "+3": 4.2, "+2": 5.57, "+1": 7.71, "0": null, "-1": 12.27, "-2": null, "-3": 18.12, "-4": 22.41, "-5": 27.16, "-6": 32.3}, "formation_energy_with_fermi_level_in_mid_gap_eV": null, "growth_for_these_energies": {"favours_the_defect": "most", "chemical_potentials_from_elements_at_0_K_eV": {"Te": -2.23}, "in_equilibrium_with": ["O₂ gas at 1000 K and 1 bar", "solid MgO from the Materials Project"]}, "opposite_growth": {"chemical_potentials_from_elements_at_0_K_eV": {"Te": 0.0}, "in_equilibrium_with": ["elemental Te"], "adds_to_formation_energy_eV": 2.23}, "unpaired_electrons": {"+4": 0, "+3": 1, "+2": 0, "+1": 1, "0": 0, "-1": null, "-2": 0, "-3": 1, "-4": 2, "-5": 1}}, "structure": {"cell": {"a": 8.6, "c": 10.323}, "sites": [["Mg", "18f", 0.0404, 0.2654, 0.2111], ["Te", "3a", 0, 0, 0], ["Te", "3b", 0, 0, 0.5], ["O", "18f", 0.025, 0.1857, 0.8844], ["O", "18f", 0.0291, 0.2017, 0.4006]], "relaxed_in": "r²SCAN", "starting_structure": "a calculated one from the Materials Project"}, "ground_state": {"method": "r²SCAN", "program": "our DFT code", "energy_above_hull_meV_per_atom": 0, "magnetic_order": "none"}, "notes_on_the_results": {"notes": ["Charges from +4 to −6 were calculated, in a supercell of 80 atoms whose images lie 10.3 Å apart. There, at one mean-value k-point, away from Γ, VASP relaxed 96 defect structures with PBEsol, and then, with r²SCAN, the best at each charge that the defect held. A relaxation stops, often at its first step in the second functional, once it is predicted to gain under 4 meV more in the first or 8 meV in the second, and that gain is counted. One that runs out of steps may have up to 50 meV left. The size correction (after Kumagai and Oba) uses a static permittivity of 7.6 to 9.2 by axis. Of two sites it is on the one that is lowest at a charge of −6, by 3.29 eV in PBEsol. Its other charges were started only there, and on another site its levels may differ.", "Aligned by the mean electrostatic potential, HSE06's valence-band top lies 0.86 eV below r²SCAN's, and its conduction-band bottom 0.29 eV above r²SCAN's, whose gap is 3.95 eV with the supercell's settings. These values leave out spin–orbit coupling, which hardly changes the ground state's gap. Unless it is said below, a deep level stays put while those edges move, so its depth changes by that edge's shift.", "At a charge of −5, with one unpaired electron and 80% of the atoms' spin on two O, one Mg atom nearby moves 3.3 Å, into the empty site, and then has 6 O at 1.96 to 2.17 Å. At a charge of −4, with two unpaired electrons and 86% of the atoms' spin on three O, one Mg atom nearby moves 3.2 Å, into the empty site, and then has 6 O at 1.98 to 2.09 Å. At a charge of −3, with one unpaired electron and 73% of the atoms' spin on one O, one Mg atom nearby moves 3.2 Å, into the empty site, and then has 6 O at 1.96 to 2.08 Å, and two O have formed a bond of 1.50 Å. At a charge of −1, with three unpaired electrons and 89% of the atoms' spin on five O, one Mg atom nearby moves 3.0 Å, into the empty site, and then has 6 O at 1.91 to 2.13 Å, and two O have formed a bond of 1.37 Å. At a charge of +1, with one unpaired electron and 78% of the atoms' spin on two O, one O atom nearby moves 1.7 Å, and then has 1 O at 1.42 Å, while one other O atom moves 1.5 Å, and 5 atoms have between them formed 3 O–O bonds of 1.42 to 1.48 Å.", "At a charge of 0 it or the atoms near it can rearrange, but the best such structure that was found misses being stable by 0.79 eV where it comes nearest: one O atom nearby moves 1.6 Å, into the empty site, and then has 2 O at 1.46 to 1.50 Å, while one other O atom moves 0.9 Å, and 5 atoms have between them formed 3 O–O bonds of 1.46 to 1.53 Å.", "The following capture's numbers are only for information, and aren't settled, since the energy of one of its two charges isn't. At a charge of −2 the defect can capture an electron from the conduction-band bottom, which frees 2.60 eV. The atoms then move, by 2.6 amu^½ Å in mass-weighted distance, and give 0.94 eV to phonons, so the emission peaks at 1.65 eV. Of that relaxation, 0.42 eV is the correction for the cell's size, mostly for the ions' polarisation beyond it. The motion and its forces are only those within the cell. By the forces that set off that motion, the phonons' mean energy is 57 meV, and so the Huang–Rhys factor is 17. That makes the band 0.54 eV wide at half its height in the cold, and 0.61 eV at 300 K. The two states' parabolas cross 0.72 eV up, which is the classical barrier to capture without light. Any error in HSE06's gap passes into these energies. This capture is at the level (−2/−3), 2.50 eV above the valence-band top and 2.60 eV below the conduction-band bottom. That isn't among the levels above, since the state at a charge of −2 misses being stable by 0.42 eV where it comes nearest. In that state, one Mg atom nearby moves 3.1 Å, into the empty site, and then has 6 O at 1.91 to 2.10 Å, and two O have formed a bond of 1.40 Å.", "At a charge of −4 at least one starting structure didn't settle, or rearranged the whole cell, and is left out. At a charge of −4 or above, the vacancy's holes can bond the anions around it in many ways. So further starting structures brought those anions together, or moved one towards the empty site. The most promising new structures, if any, were also relaxed in r²SCAN, and count where it finds them clearly lower. A still lower one isn't ruled out. The spin isn't settled, since with one unpaired electron the charge of −1 lies only about 0.01 eV higher than with three. That near the valence-band top, and at so high a charge, (+4/+3) may not lie in the gap at all, given the error of the correction for the cell's size. At a charge of −5 the correction for the cell's size is 7.6 eV. It takes the charge as a point, and hasn't been tested here at so high a charge, so what rests on that state is less sure than usual.", "The closed shell at a charge of 0 came out unstable beside a stable open one, from whose structure it wasn't started. So a lower form or spin of it may have been missed, and its energy and levels aren't settled. The closed shell at a charge of −2 came out unstable beside a stable open one, from whose structure it wasn't started. So a lower form or spin of it may have been missed, and its energy and levels aren't settled. That charge may be the lowest in mid-gap, so the energy there isn't settled. With the Fermi level at the conduction-band bottom, Mg on Te's site and a distant vacancy of Mg together cost 3.9 eV less, so there this vacancy may turn into such a pair. A separate search, for the crystal's neutral vacancies, which our DFT code relaxed from a learned potential's guesses, found this defect lower, with a formation energy at the valence-band top of 9.71 eV at a charge of 0, though perhaps on another site. So a stable charge or a level may be missing or wrong here. The closed shell at a charge of −6 didn't come out stable, but may be, since in r²SCAN the size correction and the valence-band top's move to HSE06's come to over two thirds of its level's height.", "These numbers aren't settled, and are only for information. The charges that came out stable are +4, +3, +2, +1, −1, −3, −4 and −5. With the Fermi level at the valence-band top, the formation energy came out at 10.78 eV at a charge of 0 and 15.61 eV at −2. Counted from the valence-band top, the runs put the level (+1/−1) at 2.28 eV and the level (−1/−3) at 2.92 eV. In mid-gap the formation energy came out at 9.72 eV.", "The size correction reaches 10.7 eV, so the energy at a charge of +4, −2, −3, −4, −5 and −6 is less sure. The level (+4/+3) lies inside r²SCAN's own valence band, and would leave the gap if it moved with that edge to HSE06's. By this method, the last hole at a charge of +4 is bound hardly more deeply, if at all, than one that traps itself in the perfect crystal, which gains 0.80 eV with its self-interaction avoided. So it may belong or pass to the host, and that charge may not be stable. By this method, the last electron at a charge of −5 is bound hardly more deeply, if at all, than one that traps itself in the perfect crystal, which gains 0.49 eV with its self-interaction avoided. So it may belong or pass to the host, and that charge may not be stable. Its structure at a charge of +4, +3 and +2 isn't described here, and may differ by bonds that are broken or made. Each charge's spin was chosen at a k-point that splits degenerate levels, and in PBEsol unless another came close there, so a higher one may be the true one. At a charge of −5, −4, −3 and −1 it has in effect become Mg on Te's site beside a vacancy of Mg. No barrier to that change was calculated, so a plain vacancy may persist, with other levels. Only the nearest neighbours are listed, so longer bonds may be left out. HSE06 often makes so wide a gap too narrow, by a few tenths of an eV or, in the widest, by over 2 eV, so levels may lie further from one edge or both than is given, and one just inside the true gap may be missed. The edges' error also passes into the formation energies of charged states, and of those with a shallow or localised carrier.", "The remaining notes are on the crystal's structure and ground state.", "Learned potentials relaxed some other structures of this formula and put them higher, and DFT didn't calculate them, so one may still be lower."]}, "run_times": {"this_property": ["Our DFT code, r²SCAN single point (20 atoms, 54 k-points): 5 s on 4 vCPUs (AMD EPYC 9R45).", "Our DFT code, HSE06 single point with band energies (20 atoms, 3×3×3 k-mesh, bands at 2 k-points): 34 s on 16 vCPUs (AMD EPYC).", "Our DFT code, r²SCAN single point with band energies (20 atoms, 108 k-points, bands at 4 k-points): 10 s on 4 vCPUs (AMD EPYC).", "Our DFT code, r²SCAN DFPT Γ-point phonons, permittivity and Born charges with their ground state (20 atoms, 54 k-points, further k-points of its own for the field's response): 30 s on 16 vCPUs (AMD EPYC).", "pydefect, finite-size charge corrections, 101 runs: 2 to 4 s each on 4 vCPUs, summing to 3.9 min.", "Its runs, timed or not, include those on the perfect crystal, and any on an element, but not those behind its hull of competing phases."]}}